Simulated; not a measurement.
{"formula": "TiAg2Zn4", "space_group": "Cmmm", "property": "optical response and colour of a metal", "method": {"name": "r²SCAN", "program": "dft", "known_error": "In our tests on 21 metals, its reflectance near 633 nm missed the measured one by 4 percentage points in the median, but by 19 to 28 in copper, TiN and AuAl₂, and in an earlier test by 38 in VN."}, "notes": ["The spectrum is that of independent particles, without local fields or spin–orbit coupling. The free electrons' damping isn't calculated, but taken as 0.1 eV. The transitions between bands are smeared by 0.1 eV, and their lifetimes, which would smooth peaks and dips, are left out.", "A reflectance is a flat surface's at normal incidence, and the colour is that of its mirror reflection in daylight. They and ε are means over polarisations. The film is free-standing and has that mean ε, and the sunlight is AM1.5G. The sphere is far smaller than the wavelength, and a value for a range is a mean over photon energy. The dip is the lowest clear local minimum from 390 to 750 nm, and its place is only rough.", "r²SCAN puts the filled d bands of Ag too high, so any transitions from them begin too low, in a true metal by some tenths of an eV. These are the figures of the magnetic order that is given, and can change much with that order. The plasma energy and colour can be far off if the moments are false.", "The lowest plasmon is taken as the first energy at which ε₁ rises through zero with an ε₂ under 2, or under 5 if that zero is sharp. The strongest peak of energy loss can lie far higher. Over 8 eV ε₁ often grazes zero, so the plasmon can be many eV wide, and another zero could have counted. Its energy hasn't been tested against measurement.", "The remaining notes are on the crystal's structure and ground state.", "r²SCAN can give a metal moments that are too large, or that the real one lacks, and can choose the wrong order."], "caution": "The crystal's structure or ground state is in some doubt; see the notes after the results.", "structure": {"cell": {"a": 2.855, "b": 27.105, "c": 2.811}, "sites": [["Ti", "2a", 0, 0, 0], ["Ag", "4j", 0, 0.2953, 0.5], ["Zn", "4i", 0, 0.1348, 0], ["Zn", "4j", 0, 0.429, 0.5]], "relaxed_in": "r²SCAN", "starting_structure": "a calculated one from the Alexandria database"}, "values": {"unscreened_plasma_energy_of_free_electrons_eV": 5.07, "least_unscreened_plasma_energy_over_polarisations_eV": 4.93, "polarisation_of_plasmon_and_onset": "none, as they are those of the mean ε", "lowest_plasmon_eV": 11.86, "interband_onset_eV": null, "reflectance_percent": {"450 nm": 68, "550 nm": 62, "633 nm": 66, "650 nm": 66}, "permittivity_at_633_nm": {"ε1": -7.6, "ε2": 35}, "dip_in_reflectance": {"wavelength_nm": 520, "reflectance_percent": 61}, "interband_ε2": {"0.5 eV": 58, "0.75 eV": 49, "1 eV": 33, "1.25 eV": 34, "1.5 eV": 27, "2 eV": 33, "3 eV": 16, "5 eV": 4.6}, "plasmonic_quality_−ε1/ε2_at_633_nm": 0.21, "colour_CIELAB": {"L*": 84, "a*": 4, "b*": -3, "C*": 5}, "sunlight_absorbed_by_an_opaque_piece_percent": 35, "daylight_through_a_10_nm_film_percent": 15, "width_of_hyperbolic_range_eV": 0.0, "absorption_of_a_small_sphere_in_water_um2_per_um3": {"400 to 700 nm": 10, "700 to 1350 nm": 4.2}, "mean_interband_ε2_from_800_to_2500_nm": 39}, "ground_state": {"method": "r²SCAN", "program": "dft", "energy_above_hull_meV_per_atom": 81, "magnetic_order": "ferromagnetic", "kind_of_order_is_decided_in_this_method": false}, "notes_on_the_results": {"notes": ["The free electrons' plasma energy is 5.07 eV (5.3 along a, 4.9 along b and 5.0 along c). The mean ε₁ first rises through zero at 1.43 eV, but with an ε₂ of 28 that is too damped to count as a plasmon. The lowest zero that is sharp, or has little loss, is the plasmon at 11.86 eV.", "Up to 8 eV, the mean ε₂ of the transitions between bands has local peaks of 60 at 0.6 eV and 38 at 1.8 eV. It is already over 1 at 0.3 eV, the lowest energy that is looked at, so no onset is given. A clear window, in which it stays under 1 just above the plasmon, is looked for only where the plasmon lies under 5 eV.", "At 633 nm, depending on the polarisation, it reflects 65% along a, 65% along b and 69% along c, a contrast of 4 points.", "Between 0.5 and 5 eV, a small sphere of it in water absorbs with its most prominent peak at 1.48 eV, where its cross-section for each volume is 5.5 μm² per μm³ and ε is −3.8 + 25i for the polarisation that absorbs most. By 5 eV that cross-section has risen further, to 116. The sphere's plasmon needs ε₁ near −3.5 and a small ε₂.", "From 1.00 eV to 1.52 eV, ε₁ is negative for one polarisation and positive for another, and that is the widest of several such stretches. But to count as hyperbolic it has to be larger in size than ε₂ in both, and no such range is 0.05 eV wide. Within that stretch it comes nearest at 1.20 eV, where ε is 1.4 + 29i along a, −15 + 40i along b and 10 + 34i along c.", "The remaining notes are on the crystal's structure and ground state.", "The magnetic order is undecided, since the lowest states are too close to rank with confidence."]}, "run_times": {"this_property": ["r²SCAN single point with independent-particle optics (7 atoms, 1,280 k-points, 640-point k-mesh for the optics, 90 bands, k·p interpolation between the k-points, spin-polarised): 58 s on 16 vCPUs (AMD EPYC)."]}}